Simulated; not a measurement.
{"formula": "Ag2SnTeSe2", "space_group": "Cmc2_1", "property": "point defect", "of": {"defect": "Sb on Sn's site"}, "method": {"name": "HSE06 supercell at one k-point, with the atoms held where r²SCAN+rVV10 left them after a search in PBEsol, and corrected for its size", "program": "VASP 6.6.1, with our DFT code for the band gap and the permittivities, and pydefect 0.10.1 for the correction"}, "notes": ["Charges from +1 to −1 were calculated, in a supercell of 48 atoms whose images lie 10.5 Å apart. There, at one mean-value k-point, away from Γ, VASP relaxed eleven defect structures with PBEsol, and then, with r²SCAN+rVV10, the best at each charge that the defect held. A relaxation stops, often at its first step in the second functional, once it is predicted to gain under 4 meV more in the first or 8 meV in the second, and that gain is counted. One that runs out of steps may have up to 50 meV left. The size correction (after Kumagai and Oba) uses a static permittivity of 10.7 to 12.9 by axis, from our DFT code's perturbation theory with r²SCAN. That functional gives this crystal a direct gap of only 0.27 eV, so the permittivity is a rough one, from a coarse k-mesh that avoids the points of high symmetry.", "Only the nearest neighbours are listed, so longer bonds may be left out.", "The remaining notes are on the crystal's structure and ground state.", "The ground state's two gaps alone don't show whether spin–orbit coupling has inverted the bands.", "r²SCAN+rVV10 puts Cu's and Ag's filled d levels too high, so such a compound's gap is typically 0.6 to 1.1 eV too narrow, and can close."], "caution": "Some of these results are doubtful; see the notes after them.", "structure": {"cell": {"a": 12.781, "b": 7.557, "c": 7.246}, "sites": [["Ag", "8b", 0.1724, 0.1549, 0], ["Sn", "4a", 0, 0.3161, 0.4534], ["Te", "4a", 0, 0.3271, 0.8446], ["Se", "8b", 0.1682, 0.1672, 0.3611]], "relaxed_in": "r²SCAN+rVV10", "starting_structure": "a calculated one from the Alexandria database"}, "values": {"host_band_gap_eV": 0.75, "stable_charges": [1, 0, -1], "transition_levels": [{"charges": "+1/0", "above_valence_band_eV": 0.4, "below_conduction_band_eV": 0.34}, {"charges": "0/-1", "above_valence_band_eV": 0.49, "below_conduction_band_eV": 0.25}]}, "ground_state": {"method": "r²SCAN+rVV10", "program": "our DFT code", "energy_above_hull_meV_per_atom": 61, "magnetic_order": "none"}, "notes_on_the_results": {"notes": ["VASP then ran HSE06 on three of the defect's structures and on the perfect cell, with the atoms held. Those are the states that were stable in r²SCAN or might become so, and the hybrid hasn't tested any other charge. The valence-band top is the perfect cell's highest level, moved by r²SCAN's step from its k-point to the true top, and the gap of 0.7 eV is HSE06's by our DFT code. These values leave out spin–orbit coupling, which narrows the ground state's gap by 0.09 eV.", "As the Fermi level rises through the gap, the defect's charge goes from +1 to 0, then −1. (+1/0) lies 0.40 eV above the valence-band top and 0.34 eV below the conduction-band bottom. (0/−1) lies 0.49 eV above the valence-band top and 0.25 eV below the conduction-band bottom.", "Counting from the valence-band top, the study from r²SCAN+rVV10's energies, in the same gap, has (+1/0) at 0.33 eV; (0/−1) at 0.45 eV.", "At a charge of +1, it has 2 Se at 2.53 Å and 2 Te at 2.83 to 2.86 Å, where Sn had 2 Se at 2.52 Å and 2 Te at 2.81 to 2.84 Å. At a charge of 0, with one unpaired electron and 80% of the atoms' spin on two Te, two Se and one Sb, it has 2 Se at 2.57 Å and 2 Te at 2.93 to 2.98 Å, where Sn had 2 Se at 2.52 Å and 2 Te at 2.81 to 2.84 Å. At a charge of −1, it has 2 Se at 2.57 Å and 1 Te at 2.87 Å, where Sn had 2 Se at 2.52 Å and 2 Te at 2.81 to 2.84 Å (of which 1 Te is now 3.41 Å away), and lies 0.3 Å off the site, and one Te atom has moved 0.9 Å away from the defect's site.", "Not every starting structure settled in the search for a distortion that traps an electron at a charge of +1, so a lower state at a charge of 0 may have been missed.", "The charge 0 is stable by only 0.04 eV, which is within this method's error, so it may not be stable at all."], "on_the_method": {"known_error": "Twenty donors' levels were 0.13 eV from measured ones on average, but the eight deeper than 0.1 eV were 0.3 off and the worst 1.2."}}, "run_times": {"this_property": ["Our DFT code, r²SCAN single point, 2 runs (12 atoms): 8 s (36 k-points) and 26 s (5×5×5 k-mesh) on 4 vCPUs.", "Our DFT code, r²SCAN single point with band energies, 3 runs (12 atoms, 72 k-points): from 17 s (bands at 4 k-points) to 1.8 min (bands at 76 k-points) on 4 vCPUs (Intel Xeon), summing to 2.4 min.", "Our DFT code, HSE06 single point with band energies, 2 runs (12 atoms, 60 k-points): 3.6 min (bands at 2 k-points) and 4.6 min (bands at 5 k-points) on 16 vCPUs (AMD EPYC).", "Our DFT code, HSE06 single point (12 atoms, 60 k-points): 3.1 min on 16 vCPUs (AMD EPYC).", "Our DFT code, r²SCAN single point with band energies (12 atoms, 64 k-points, bands at 4 k-points): 22 s on 4 vCPUs (AMD EPYC).", "Our DFT code, r²SCAN DFPT permittivity and Born charges with their ground state (12 atoms, 3×3×3 k-mesh): 4.0 min on 16 vCPUs (AMD EPYC).", "Our DFT code, r²SCAN DFPT Γ-point phonons with their ground state (12 atoms, 3×3×3 k-mesh): 17 min on 16 vCPUs (AMD EPYC).", "pydefect, finite-size charge corrections, 18 runs: 2 to 3 s each on 4 vCPUs (AMD EPYC), summing to 43 s.", "Its runs, timed or not, include those on the perfect crystal, and the semilocal search for the defect's structures."]}}